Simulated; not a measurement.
{"formula": "CdBeS2", "space_group": "I-42d", "property": "large polarons", "method": {"name": "r²SCAN, by Fröhlich's model and Feynman's solution of it, from the band masses, the Born charges and the vibrations at Γ", "program": "dft", "known_error": "In our tests on six simple semiconductors and halides, the electrons' coupling lay within 20% of the value that follows from measurements in five (listed by Devreese, arXiv:cond-mat/0004497) and was half of it in CuCl (whose measured phonon we took from memory), and holes, edges of d or f bands and compounds of Pb, Bi or Po weren't tested."}, "notes": ["Masses are in electron masses, at the polar phonons' energy from each band edge, and α is the Fröhlich coupling. The model leaves out short-range forces, which can trap a carrier whatever its α.", "The remaining notes are on the crystal's structure and ground state.", "The gap in r²SCAN is typically 20 to 30% too narrow, by our tests."], "structure": {"cell": {"a": 5.47, "c": 10.183}, "sites": [["Cd", "4a", 0, 0, 0], ["Be", "4b", 0, 0, 0.5], ["S", "8d", 0.3137, 0.25, 0.125]], "relaxed_in": "r²SCAN", "starting_structure": "a calculated one from the Alexandria database"}, "values": {"electron_frohlich_coupling": 0.729, "electron_polaron_binding_meV": 32, "electron_polaron_mass_m_e": 0.33, "hole_frohlich_coupling": 1.15, "hole_polaron_binding_meV": 51, "hole_polaron_mass_m_e": 0.97, "mean_longitudinal_polar_phonon_meV": 44}, "ground_state": {"method": "r²SCAN", "program": "dft", "energy_above_hull_meV_per_atom": 36, "magnetic_order": "none"}, "notes_on_the_results": {"notes": ["ε∞ is 5.37 and ε₀ is 8.90, and 1/ε∞ − 1/ε₀, as a mean over directions, is 0.0740. The longitudinal polar modes that screen most lie between 17 and 71 meV. One mean stands for them only roughly.", "Electrons, at Γ: the conductivity mass is 0.29, and α uses ⟨√m⟩² = 0.28. Summed over the polar modes, α is 0.73, and with a mean phonon of 43 meV the length √(ħ/2mω) is 17.5 Å. The polaron is bound by 32.0 meV, and its mass is 0.33.", "Holes, at Γ: the conductivity mass is 0.78, and α uses ⟨√m⟩² = 0.73. Summed over the polar modes, α is 1.15, and with a mean phonon of 44 meV the length √(ħ/2mω) is 10.9 Å. The polaron is bound by 51.1 meV, and its mass is 0.97. By direction and band, the masses run from about 0.30 to 1.0 or more, so one mass stands for them only roughly.", "Each band within 0.12 eV of an edge is calculated out to 0.4 Å⁻¹ from it, and interpolated smoothly between the calculated directions. The conductivity mass is from the carriers' mean squared speed in those bands, by Boltzmann's weights. Their kT is set to two fifths of the phonons' energy, so that a parabolic band's current would be carried at that energy.", "For the coupling and the range of masses, a band is taken as a parabola in each direction, which understates α and the polaron's mass where it flattens further out. Where it doesn't reach the phonons' energy, the parabola is fitted where it comes nearest to that, and is rough. In the coupling, a split-off band counts by its Boltzmann factor at 300 K, or is left out if it's over 0.04 eV away and flat in some direction. A polaron's mass is the conductivity mass times the factor that Feynman's whole solution gives for the ellipsoid that best fits its band."]}, "run_times": {"this_property": ["r²SCAN DFPT Γ-point phonons, permittivity and Born charges with their ground state (8 atoms, 5×5×5 k-mesh, further k-points of its own for the field's response): 19 s on 16 vCPUs (AMD EPYC).", "r²SCAN single point with band energies (8 atoms, 75 k-points, bands at 49 k-points): 15 s on 4 vCPUs (AMD EPYC).", "Together these used 6.1 vCPU-minutes."]}}